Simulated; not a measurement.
{"formula": "Ba2Cu2RhF12", "space_group": "P-1", "property": "orbital make-up of the electronic states", "method": {"name": "r²SCAN+U (U = 3 eV on Cu), with Löwdin's projections of the states", "program": "our DFT code", "known_error": "In our tests on eleven compounds of Cr to Ni, VASP's U, which acts on other orbitals than our DFT code's, gave the d states 1 to 9 points more of the valence edge, in one made the lowest empty state another band's, and moved the d states' centre up by up to 0.4 eV and the anion's p down by up to 0.6 in the five where those were compared, while another choice of orbitals often changes a share by 10 to 60% of itself."}, "notes": ["Our DFT code projects the states on free atoms' orbitals, made orthogonal by Löwdin's method, and our own script averages over energy, so counts and shares are approximate.", "A shell's centre is the mean energy of the middle 80% of its filled states, over all its element's atoms, and its marks are the means around their 10% and 90% points. Its count includes its share of the bonds, so a formally empty shell has one too.", "What a shell has below the lowest energy that is counted, as in the 2s bands of N, O and F, is left out, so its count can be short.", "Energies are from the valence-band top, and states are counted down to −12 eV, or −17 for Ba 5p. A shell may have gaps between its marks, so its centre is a mean and needn't be a level. Weight in a distant band can pull a mark far out, and the centre too.", "The U lowers the filled states of the shell that it acts on and raises the empty ones, so these figures depend on its size.", "The shares of the highest filled and the lowest empty state are means over any states that are degenerate with them. Those within 0.3 eV can differ, since a flatter band nearby can outweigh that state.", "The rest of the states lies in shells that aren't named, such as most elements' outer s, or in no orbital, as between the atoms. Most metals' empty p shells aren't projected on, so their neighbours' counts and shares take in part of that weight.", "The empty d shell of Ba is projected on for the shares, and not for the counts.", "The d shell of Ba is wide enough to take in part of the neighbours' states, so its weight in the filled states can be too high.", "These states are calculated without spin–orbit coupling, which would split Ba 5p.", "The remaining notes are on the crystal's structure and ground state.", "r²SCAN+U can choose the wrong magnetic order, or give one to a crystal that really has none.", "Where Cu is beyond divalent, the gap and the moments can be false: r²SCAN with a U gave both to LaCuO₃, whose films are paramagnetic metals (Wang et al., arXiv:2504.07369, 2025)."], "caution": "The crystal's structure or ground state is in some doubt; see the notes after the results.", "structure": {"cell": {"a": 5.36, "b": 7.012, "c": 7.312, "alpha": 65.37, "beta": 70.04, "gamma": 72.52}, "sites": [["Ba", "2i", 0.2185, 0.2927, 0.2838], ["Cu", "2i", 0.4496, 0.714, 0.3343], ["Rh", "1a", 0, 0, 0], ["F", "2i", 0.0315, 0.7224, 1.0005], ["F", "2i", 0.0947, 0.8905, 0.2666], ["F", "2i", 0.232, 0.4551, 0.5607], ["F", "2i", 0.3347, 0.8441, 0.535], ["F", "2i", 0.3707, 1.0009, 0.8585], ["F", "2i", 0.474, 0.4071, 0.8662]], "relaxed_in": "r²SCAN+U (U = 3 eV on Cu)", "starting_structure": "a guess, made by putting other elements into another crystal's structure, and relaxing or resizing it with learned potentials"}, "values": {"filled_shells": {"Ba 5p": {"electrons_per_atom": 6.0, "centre_eV": -9.83, "lower_mark_eV": -9.9, "upper_mark_eV": -8.9}, "Cu 3d": {"electrons_per_atom": 9.1, "centre_eV": -2.9, "lower_mark_eV": -5.2, "upper_mark_eV": -0.8}, "Rh 4d": {"electrons_per_atom": 6.7, "centre_eV": -3.07, "lower_mark_eV": -6.5, "upper_mark_eV": -0.1}, "F 2p": {"electrons_per_atom": 5.7, "centre_eV": -3.13, "lower_mark_eV": -5.5, "upper_mark_eV": -1.2}}, "shares_within_0.3_eV_of_the_valence_band_top_percent": {"Rh 4d": 40, "F 2p": 37, "Cu 3d": 21, "the rest": 2}, "shares_within_0.3_eV_of_the_conduction_band_bottom_percent": {"Rh 4d": 60, "F 2p": 32, "Cu 3d": 6, "the rest": 1}, "shares_of_the_highest_filled_state_percent": {"Rh 4d": 39, "F 2p": 36, "Cu 3d": 22, "the rest": 2}, "shares_of_the_lowest_empty_state_percent": {"Rh 4d": 62, "F 2p": 31, "Cu 3d": 5, "Ba 5d": 1, "the rest": 2}}, "ground_state": {"method": "r²SCAN+U", "program": "our DFT code", "energy_above_hull_meV_per_atom": 6, "magnetic_order": "antiferromagnetic", "kind_of_order_is_decided_in_this_method": false}, "notes_on_the_results": {"notes": ["The highest energy at which Ba 5p holds most of the states is −9.72 eV, and the next band begins 2.85 eV above that.", "The remaining notes are on the crystal's structure and ground state.", "The magnetic order is undecided, since the lowest states are too close to rank with confidence.", "The electrons with a U may settle in several states, and this is the lowest that a search found in this cell.", "The crystal has moments on Rh, which has no U, and in our tests on such compounds the gap in r²SCAN+U was typically a third of HSE06's.", "The ground state leaves out spin–orbit coupling, which is strong on Rh, and can change or remove the moments, and with them the order and any gap."]}, "run_times": {"this_property": ["Our DFT code, r²SCAN+U single point with density of states, 2 runs (34 atoms, 72 k-points, 385-point k-mesh for the density of states, spin-polarised): 2.9 to 3.6 min each on 16 vCPUs (AMD EPYC).", "Of these, the runs added for the analysis of the shells (methods run: r²SCAN+U) used 46 vCPU-minutes.", "Of these, the runs added for the analysis of the band edges (methods run: r²SCAN+U) used 57 vCPU-minutes.", "A calculation may also rest on runs that weren't added for it."]}}